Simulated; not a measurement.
{"formula": "Y2MnPt4Ga3", "space_group": "P-4m2", "property": "magnetic ground state among collinear orders", "method": {"name": "r²SCAN", "program": "dft", "known_error": "On metals of V to Ni other than oxides and halides in our tests, it told rightly whether a magnet has a net moment or is an antiferromagnet in 82 of 96, made strong magnets' net moments 14% too large on average, and gave moments to 13 of 22 that have no magnetic order. Its competing phases and elements may have used any of our builds. Put on one zero, their energies agreed within 0.13 meV per atom in nine of ten, but about one magnetic run in fifty ended in another state."}, "notes": ["The moments are spins alone, and a site's is that within a sphere whose radius is about 0.4 of its atom's shortest bond.", "The values with spin–orbit coupling rest on a further run, with no atom moved and the spins started along c. All the others leave it out.", "Plain r²SCAN's moments in the antiferromagnetic metals that we tested were about right where the measured ones are large, but 1 to 2 μB too high where those are about 2 μB or less. Plain r²SCAN also gives moments, small or large, to many metals that have no magnetic order."], "caution": "Some of these results are doubtful; see the notes after them.", "values": {"magnetic_order": "antiferromagnetic", "kind_of_order_is_decided_in_this_method": true, "net_moment_μB_per_formula_unit": 0.0, "site_moments_μB": {"Mn": [3.91, -3.91]}, "with_spin_orbit": {"sizes_of_spin_moments_μB": {"Mn": 3.9}}, "without_it_on_the_same_k_points": {"sizes_of_spin_moments_μB": {"Mn": 3.92}}, "list_of_orders": [{"order": "the ground state's order (spins opposed in all of the Mn–Mn pairs at 4.06 Å and all at 11.12 Å)", "energy_meV_per_magnetic_atom": -19.8}, {"order": "spins opposed in all of the Mn–Mn pairs at 4.06 Å and half at 11.12 Å", "energy_meV_per_magnetic_atom": -16.3}, {"order": "spins opposed in half of the Mn–Mn pairs at 4.06 Å and all at 11.12 Å", "energy_meV_per_magnetic_atom": -7.3}, {"order": "parallel spins", "energy_meV_per_magnetic_atom": 0}]}, "structure": {"cell": {"a": 4.073, "c": 11.032}, "sites": [["Y", "2g", 0, 0.5, 0.2513], ["Mn", "1a", 0, 0, 0], ["Pt", "1c", 0.5, 0.5, 0.5], ["Pt", "1d", 0, 0, 0.5], ["Pt", "2g", 0, 0.5, 0.8554], ["Ga", "1b", 0.5, 0.5, 0], ["Ga", "2g", 0, 0.5, 0.6334]], "relaxed_in": "r²SCAN", "starting_structure": "a calculated one from the Alexandria database"}, "ground_state": {"method": "r²SCAN", "program": "dft", "energy_above_hull_meV_per_atom": 42}, "notes_on_the_results": {"notes": ["By their coarse meshes of k-points, the list's energies can be several meV off.", "Spins are opposed in all of the Mn–Mn pairs at 4.07 Å and in none at 5.76 Å. The spins form alternating (111) layers, 2.8 Å apart.", "This is the lowest state found from seven collinear starts. The list's distances and energies, per Mn, are from rougher runs with fewer k-points, on the structure relaxed from parallel spins. With the two compared states relaxed and with the full k-points, this state lies 25 meV per Mn below parallel spins. The list leaves out further states, from +4.0 up."]}}